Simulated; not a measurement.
{"formula": "CeFe4P12", "space_group": "Im-3", "property": "dielectric response", "method": {"name": "r²SCAN perturbation theory, at 0 K", "program": "dft", "known_error": "In our tests against measurements, in r²SCAN, electronic permittivities over 5, in transition metals' compounds, were typically 16% too high (12 crystals), and static ones from 20 to 40 were 16% off (20, mostly measured at room temperature)."}, "notes": ["In our tests on crystals that have gaps under 1.5 eV and no Pb or Bi, the electronic permittivity was up to 40% off.", "The indices and the reflectance, at normal incidence, hold well below the gap and above the vibrations, and the polarisability is by Clausius and Mossotti's relation.", "Tensors have x along a and y in the plane of a and b, and a Born tensor is that of the atom at its site's listed position, with a row for each direction of the field.", "The listed frequencies are harmonic, at Γ and transverse, with each degenerate set given once. Stability away from Γ wasn't calculated.", "The remaining notes are on the crystal's structure and ground state.", "r²SCAN leaves the 4f electron of trivalent Ce at the Fermi level, which can make an insulator a metal. A partly filled 4f shell has several states in r²SCAN, and a calculation can end in one that is up to 0.1 eV per atom above the lowest."], "caution": "Some of these results are doubtful; see the notes after them.", "values": {"static_permittivity": 37.7, "electronic_permittivity": 22.6, "ionic_permittivity": 15.1, "refractive_index": 4.75, "principal_refractive_indices": [4.75, 4.75, 4.75], "birefringence": 0.0, "reflectance_below_the_gap": 0.425, "electronic_polarisability_Å3_per_formula_unit": 49.0, "static_permittivity_tensor": [[37.7, 0, 0], [0, 37.7, 0], [0, 0, 37.7]], "electronic_permittivity_tensor": [[22.6, 0, 0], [0, 22.6, 0], [0, 0, 22.6]], "born_charges_e": [{"site": "Ce", "mean": 5.69}, {"site": "Fe", "mean": -7.4, "tensor": [[-7.4, -0.31, -0.4], [-0.4, -7.4, -0.31], [-0.31, -0.4, -7.4]]}, {"site": "P", "mean": 1.99, "tensor": [[2.32, 0, 0], [0, 2.04, -0.58], [0, -0.08, 1.62]]}], "infrared_active_frequencies_cm-1": [109, 227, 271, 307, 339, 390, 403, 421], "permittivity_that_each_adds": [6.15, 0.03, 0.87, 1.71, 1.41, 4.6, 0.28, 0.06], "other_optical_frequencies_cm-1": [238, 275, 278, 305, 347, 350, 359, 381, 401, 404, 408, 416], "highest_polar_longitudinal_frequency_cm-1": 442}, "measured": ["The measured electronic permittivity is 32, at room temperature, from a fit to infrared reflectance, on a single crystal (Dordevic et al., arXiv:cond-mat/9906056, 1999).", "Measured: electronic permittivity 31 (filled skutterudite, cubic, single crystal, infrared reflectance with Kramers-Kronig analysis)."], "structure": {"cell": {"a": 7.761}, "sites": [["Ce", "2a", 0, 0, 0], ["Fe", "8c", 0.25, 0.25, 0.25], ["P", "24g", 0, 0.151, 0.3513]], "relaxed_in": "r²SCAN", "starting_structure": "a calculated one from the Materials Project"}, "ground_state": {"method": "r²SCAN", "program": "dft", "energy_above_hull_meV_per_atom": 0, "magnetic_order": "none"}, "notes_on_the_results": {"notes": ["The least direct gap is only 0.60 eV in r²SCAN, whose gaps are usually too narrow, so the electronic permittivity and the figures that grow with it may be too large. In our tests r²SCAN's ε∞ was 7% above measurement in GaAs, but 29% in Cu₂O, whose band edge has d states.", "Of the 15.1 that the ions add to the mean permittivity, 6.15 comes from the vibration at 109 cm⁻¹ (kinetic energy 77% Ce and 14% P), 4.60 from that at 390 cm⁻¹ (50% Fe and 50% P) and 1.71 from that at 307 cm⁻¹ (64% Fe and 35% P). The polar vibrations' mean frequency, weighted by what each adds and taken over inverse squares, is 159 cm⁻¹.", "The lowest optical vibration's kinetic energy is 77% Ce and 14% P, and the highest one's 84% P and 15% Fe.", "The structure's symmetry forbids piezoelectricity.", "The remaining notes are on the crystal's structure and ground state.", "At its size, the gap in r²SCAN is typically 20 to 40% too narrow, by our tests, and can be under half the real one."]}, "run_times": {"this_property": ["r²SCAN DFPT Γ-point phonons, permittivity and Born charges with their ground state (17 atoms, 6×6×6 k-mesh, 8×8×8 k-mesh for the field's response in a reduced basis): 9.9 min on 16 vCPUs (AMD EPYC)."]}}